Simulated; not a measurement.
{"formula": "TlPdAuCl6", "space_group": "Cm", "property": "band gap", "method": {"name": "HSE06, without phonons or spin–orbit coupling, but for the values that name the coupling", "program": "dft", "known_error": "We have no test on such crystals, and in our tests on nine compounds of Pd, Pt or Ir without moments, none an oxide, fluoride or chloride, HSE06 missed the measured gap by 0.3 eV on average, either way."}, "notes": ["HSE06's band edges were sought on its k-mesh, at points where the ground state's bands lie at or near their edges, and where its own levels pointed to a narrower gap. So a place that symmetry doesn't fix is usually taken from those bands, and is only rough.", "The change that spin–orbit coupling makes to the gap is from HSE06 made self-consistent with it.", "In our tests on five halides of Tl or Pb, HSE06's gap with the coupling was 0.4 to 1.0 eV narrower than the measured one.", "Coordinates of k are in the reciprocal axes of the conventional cell."], "values": {"band_gap_eV": 1.36, "gap_type": "indirect, but nearly direct", "valence_top_at": "zone-boundary point k = (0.5, 0.5, −0.5)", "conduction_bottom_at": "near k = (0, 0.49, 0.49)", "least_direct_gap_eV": 1.37, "least_direct_gap_at": "zone-boundary point k = (0.5, 0.5, −0.5)", "band_gap_with_spin_orbit_eV": 1.4, "least_direct_gap_with_spin_orbit_eV": 1.43}, "structure": {"cell": {"a": 7.643, "b": 6.851, "c": 9.705, "beta": 92.62}, "sites": [["Tl", "2a", 0, 0, 0], ["Pd", "2a", 0.3878, 0, 0.32], ["Au", "2a", 0.6101, 0, 0.6336], ["Cl", "4b", 0.0024, 0.2663, 0.4769], ["Cl", "4b", 0.212, 0.2617, 0.7808], ["Cl", "4b", 0.2749, 0.2384, 0.1796]], "relaxed_in": "r²SCAN+rVV10", "starting_structure": "a calculated one from the Alexandria database"}, "ground_state": {"method": "r²SCAN+rVV10", "program": "dft", "energy_above_hull_meV_per_atom": 71, "band_gap_eV": 0.55, "band_gap_with_spin_orbit_eV": 0.56, "magnetic_order": "none"}, "notes_on_the_results": {"notes": ["The coupling changes the ground state's gap by at most a third, and on average narrows its direct gaps by under a third of the least one, so the bands are taken not to be inverted by it."]}, "run_times": {"this_property": ["HSE06 single point with band energies, 3 runs (9 atoms): from 15 s (18 k-points, bands at 5 k-points) to 32 s (75 k-points, bands at 6 k-points) on 16 vCPUs (Intel Xeon), summing to 67 s.", "HSE06+SOC single point with band energies (9 atoms, 36 k-points, bands at 2 k-points): 82 s on 16 vCPUs (AMD EPYC).", "Together these used 40 vCPU-minutes."]}}